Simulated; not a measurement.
{"formula": "Cu3ZnCo4O12", "space_group": "Im-3", "property": "optical response and colour of a metal", "method": {"name": "r²SCAN+U (U = 3 eV on Cu and 2.3 eV on Co)", "program": "dft", "known_error": "In our tests on 21 metals, its reflectance near 633 nm missed the measured one by 4 percentage points in the median, but by 19 to 28 in copper, TiN and AuAl₂, and in an earlier test by 38 in VN."}, "notes": ["The spectrum is that of independent particles, without local fields or spin–orbit coupling. The free electrons' damping isn't calculated, but taken as 0.1 eV. The transitions between bands are smeared by 0.1 eV, and their lifetimes, which would smooth peaks and dips, are left out.", "A reflectance is a flat surface's at normal incidence, and the colour is that of its mirror reflection in daylight. They and ε are means over polarisations. The film is free-standing and has that mean ε, and the sunlight is AM1.5G. The sphere is far smaller than the wavelength, and a value for a range is a mean over photon energy.", "These are the figures of the magnetic order that is given, and can change much with that order. The plasma energy and colour can be far off if the moments are false. Its magnetic order, with its orbitals, has less symmetry than the structure, and so adds to any difference between polarisations. Domains, or warmth, would average that part out.", "The lowest plasmon is taken as the first energy at which ε₁ rises through zero with an ε₂ under 2, or under 5 if that zero is sharp. The strongest peak of energy loss can lie far higher. Over 8 eV ε₁ often grazes zero, so the plasmon can be many eV wide, and another zero could have counted. Its energy hasn't been tested against measurement.", "The remaining notes are on the crystal's structure and ground state.", "r²SCAN+U can choose the wrong magnetic order, or give one to a crystal that really has none."], "caution": "The crystal's structure or ground state is in some doubt; see the notes after the results.", "structure": {"cell": {"a": 7.044}, "sites": [["Cu", "6b", 0, 0.5, 0.5], ["Zn", "2a", 0, 0, 0], ["Co", "8c", 0.25, 0.25, 0.25], ["O", "24g", 0, 0.1734, 0.3052]], "relaxed_in": "r²SCAN+U (U = 3 eV on Cu and 2.3 eV on Co)", "starting_structure": "a calculated one from the Alexandria database"}, "values": {"unscreened_plasma_energy_of_free_electrons_eV": 1.55, "least_unscreened_plasma_energy_over_polarisations_eV": 1.5, "lowest_plasmon_eV": 8.05, "interband_onset_eV": null, "reflectance_percent": {"450 nm": 34, "550 nm": 35, "633 nm": 33, "650 nm": 33}, "permittivity_at_633_nm": {"ε1": 12, "ε2": 5.2}, "interband_ε2": {"0.5 eV": 1.1, "0.75 eV": 0.79, "1 eV": 1.1, "1.25 eV": 3.2, "1.5 eV": 3.8, "2 eV": 5.6, "3 eV": 9.4, "5 eV": 6.7}, "colour_CIELAB": {"L*": 66, "a*": -2, "b*": 0, "C*": 2}, "sunlight_absorbed_by_an_opaque_piece_percent": 69, "daylight_through_a_10_nm_film_percent": 43, "absorption_of_a_small_sphere_in_water_um2_per_um3": {"400 to 700 nm": 8.6, "700 to 1350 nm": 2.2}, "mean_interband_ε2_from_800_to_2500_nm": 2.0}, "ground_state": {"method": "r²SCAN+U", "program": "dft", "energy_above_hull_meV_per_atom": 168, "magnetic_order": "ferrimagnetic", "kind_of_order_is_decided_in_this_method": false}, "notes_on_the_results": {"notes": ["The free electrons' plasma energy is 1.55 eV (1.6 along c, 1.6 along b and 1.5 along a). The mean ε₁ first rises through zero at 0.49 eV, but with an ε₂ of 3.2 that is too damped to count as a plasmon. With such a loss a zero counts only if its width is under a fifth of its energy, and this one's width is 0.14 eV, which depends on the assumed damping. The lowest zero that is sharp, or has little loss, is the plasmon at 8.05 eV.", "Up to 8 eV, the mean ε₂ of the transitions between bands has local peaks of 11 at 3.3 eV and 7.2 at 5.2 eV. It is already over 1 at 0.3 eV, the lowest energy that is looked at, so no onset is given. But it falls under 1 higher up. Counting only energies below 5 eV, it stays there longest from 0.54 eV, and that stretch ends at 0.98 eV. A clear window, in which it stays under 1 just above the plasmon, is looked for only where the plasmon lies under 5 eV.", "The absorption of a small sphere of it in water has no strong, clear peak between 0.5 and 5 eV, but rises to 51 μm² per μm³ by 5 eV. The sphere's plasmon needs ε₁ near −3.5 and a small ε₂.", "From 4.49 eV to 4.56 eV, ε₁ is negative for one polarisation and positive for another, and that is the widest of several such stretches. But to count as hyperbolic it has to be larger in size than ε₂ in both, and no such range is 0.05 eV wide. Within that stretch it comes nearest at 4.54 eV, where ε is −0.12 + 6.8i along a and 0.12 + 6.8i along c.", "The remaining notes are on the crystal's structure and ground state.", "The magnetic order is undecided, since the lowest states are too close to rank with confidence.", "The ground state's Fermi level lies about 0.3 eV below a gap of about 0.4 eV, with 1 hole between them for every 20 atoms.", "The crystal comes out as a metal with its U, which suits insulators: a U favours moments, and an order of charges or orbitals that would open a gap can be missed."]}, "run_times": {"this_property": ["r²SCAN+U single point with independent-particle optics (20 atoms, 500 k-points, 187 bands, k·p interpolation between the k-points, spin-polarised): 2.1 min on 16 vCPUs (Intel Xeon)."]}}